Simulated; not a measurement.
{"formula": "LuCoSn", "space_group": "Pnma", "property": "altermagnetism and spin splitting", "method": {"name": "r²SCAN", "program": "The DFT code and BoltzTraP2 26.3.1", "known_error": "Its classing of a given order agreed with a second analysis for all 137 antiferromagnets in our tests, and r²SCAN overstated the largest splitting by 40% in the one metal that we set against photoemission (Yang et al., arXiv:2405.12575)."}, "notes": ["In the calculated order, spins are parallel out to 3.34 Å, and opposed in all of the Co–Co pairs at 4.49 Å and in 2/3 at 4.52 Å. The real crystal's pattern can be another.", "The remaining notes are on the crystal's structure and ground state.", "r²SCAN puts the magnetic metals Cr, Fe and Co too low in energy beside many of their compounds, so one that has been made can seem unstable, most of all where that element is among its competing phases.", "A non-collinear magnetic order, of which none was calculated, may be lower.", "r²SCAN can give a metal moments that are too large, or that the real one lacks, and can choose the wrong order."], "caution": "Some of these results are doubtful; see the notes after them.", "values": {"is_altermagnet": true, "largest_spin_moment_within_a_sphere_μB": 1.5, "wave_type": "d", "mean_splitting_in_the_top_1_eV_of_filled_states_eV": 0.045, "mean_splitting_in_the_bottom_1_eV_of_empty_states_eV": 0.06, "largest_splitting_in_those_filled_states_eV": 0.293, "largest_spin_polarisation_of_a_current_percent": 6, "is_clearly_below_other_sorts_of_order": false, "best_other_order_less_best_altermagnet_meV_per_magnetic_atom": 1.8}, "structure": {"cell": {"a": 7.114, "b": 4.528, "c": 7.39}, "sites": [["Lu", "4c", 0.0216, 0.25, 0.2153], ["Co", "4c", 0.341, 0.25, 0.9352], ["Sn", "4c", 0.2137, 0.25, 0.6023]], "relaxed_in": "r²SCAN", "starting_structure": "a calculated one from the Materials Project"}, "ground_state": {"method": "r²SCAN", "program": "dft", "energy_above_hull_meV_per_atom": 5, "magnetic_order": "antiferromagnetic"}, "notes_on_the_results": {"notes": ["It is an altermagnet, of d-wave type. No translation or inversion takes one spin's atoms to the other's, but a twofold screw rotation does. So the two spins' bands are split, with a sign that changes across two surfaces through Γ. Of the orders that were searched, the best that isn't an altermagnet lies within 4 meV per Co of it, which is too close to rank. That compares the best order of each sort on the structure and k-points of the search's rougher runs, and so leaves out what each gains by relaxing. An order that alternates from cell to cell is no altermagnet. For each of the 7 distinct ways to double the cell, the one that is most like this order was also run, with no atom moved from this order's own relaxed structure. The lowest of those, which alternates across the (010) planes, lies 6.2 meV per Co higher. The energy that is given for the best other order counts the lowest of the doubled cells too.", "The splittings leave out spin–orbit coupling, and are between each band and the same band of the other spin at its k-point. A mean splitting is over a mesh of 1,009 k-points that is skewed to keep off the planes where symmetry allows no splitting. The largest splitting found in the top 1 eV of the filled states is 0.29 eV, between −0.75 and −0.45 eV from the Fermi level, at a point near k = (0.21, 0.26, 0.26). Bands are paired in order of energy, which understates a splitting where they cross. By BoltzTraP2, at 300 K and with one relaxation time for both spins, a current is polarised by up to 6%, one way along [1 0 1] and the other way along [1 0 −1]. Here k is in the reciprocal axes of the conventional cell."]}, "run_times": {"this_property": ["r²SCAN single point with band energies (12 atoms, 400 k-points, bands at 504 k-points, spin-polarised): 95 s on 16 vCPUs (AMD EPYC).", "BoltzTraP2, band interpolation and Boltzmann transport for one spin (12 atoms, 7 bands, 250 irreducible k-points): 3 s on 16 vCPUs (AMD EPYC).", "r²SCAN single point, 8 runs (spin-polarised): from 18 s (12 atoms, 192 k-points) to 69 s (24 atoms, 96 k-points) on 16 vCPUs (AMD EPYC), summing to 5.3 min.", "Together these used 1.9 vCPU-hours."]}}